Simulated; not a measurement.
{"formula": "La2AgIn3", "space_group": "P3m1", "property": "relaxed structure and formation energy", "method": {"name": "r²SCAN", "program": "dft", "known_error": "On alloys and other crystals with few anions or none in our tests, it missed measured formation enthalpies by 0.05 eV per atom and volumes by 1.5% on average. Its competing phases and elements may have used any of our builds. Put on one zero, their energies agreed within 0.13 meV per atom in nine of ten, but about one magnetic run in fifty ended in another state."}, "notes": ["A learned potential took the relaxation's first steps, and DFT finished it. No distortion of lower symmetry was looked for, except any that an order of spins or orbitals brings, so the crystal may be unstable against one.", "The hull is built from a list of measured and predicted phases of these elements, in the same method. Most of those were relaxed by a learned potential and then loosely by DFT, which in a few left the potential's cell as it was.", "In our tests the cohesive energies of 22 transition metals missed by 0.4 eV per atom on average, and a compound carries its elements' errors in proportion.", "The states at the Fermi level are averaged over about 0.1 eV.", "A label such as La1 counts that element's sites, in the structure's order.", "The formation energy is relative to double hcp La, fcc Ag and tetragonal In."], "structure": {"cell": {"a": 4.916, "c": 7.986}, "sites": [["La", "1a", 0, 0, 0], ["La", "1a", 0, 0, 0.4683], ["Ag", "1b", "1/3", "2/3", 0.1972], ["In", "1b", "1/3", "2/3", 0.7862], ["In", "1c", "2/3", "1/3", 0.2569], ["In", "1c", "2/3", "1/3", 0.6806]], "relaxed_in": "r²SCAN", "before_relaxation": {"source": "a calculated one, made by putting other elements into a structure from the Materials Project or the Crystallography Open Database and relaxing it with the learned potential PET-OMat", "space_group": "P3m1", "cell": {"a": 4.966, "c": 7.883}, "sites": [["La", "1a", 0, 0, 0], ["La", "1a", 0, 0, 0.471], ["Ag", "1b", "1/3", "2/3", 0.1977], ["In", "1b", "1/3", "2/3", 0.7883], ["In", "1c", "2/3", "1/3", 0.2581], ["In", "1c", "2/3", "1/3", 0.6847]]}}, "values": {"formation_energy_eV_per_atom": -0.631, "energy_above_hull_meV_per_atom": 0, "cohesive_energy_eV_per_atom": 3.62, "band_gap_eV": 0.0, "states_at_fermi_level_per_eV_per_atom": 0.12, "unenhanced_sommerfeld_coefficient_mJ_per_K2_per_mol_of_atoms": 0.29, "density_g_per_cm3": 7.25, "volume_Å3_per_atom": 27.86, "magnetic_order": "none", "dimensions_of_bonding": 3, "is_polar": true, "nearest_neighbours_Å": {"Ag–In": 2.88, "In–In": 2.96, "La–Ag": 3.25, "La–In": 3.3}, "neighbours": {"La1": "3 Ag at 3.25 Å, 9 In (3 at 3.31, 3 at 3.50 and 3 at 3.82 Å) and 1 La at 3.74 Å", "La2": "9 In (3 at 3.30, 3 at 3.31 and 3 at 3.81 Å), 3 Ag at 3.57 Å and 1 La at 3.74 Å", "Ag": "4 In (3 at 2.88 and 1 at 3.28 Å) and 6 La (3 at 3.25 and 3 at 3.57 Å)", "In1": "3 In at 2.96 Å, 1 Ag at 3.28 Å and 6 La (3 at 3.31 and 3 at 3.81 Å)", "In2": "3 Ag at 2.88 Å, 6 La (3 at 3.30 and 3 at 3.50 Å) and 1 In at 3.38 Å", "In3": "4 In (3 at 2.96 and 1 at 3.38 Å) and 6 La (3 at 3.31 and 3 at 3.82 Å)"}, "lowest_mixture_of_other_formulas": [{"formula": "La3Ag2In4", "space_group": "C2/m", "share_of_atoms": 0.75, "formation_energy_eV_per_atom": -0.597, "structure_is_from": "Alexandria"}, {"formula": "LaIn2", "space_group": "Imma", "share_of_atoms": 0.25, "formation_energy_eV_per_atom": -0.67, "structure_is_from": "the Materials Project"}], "energy_above_that_mixture_meV_per_atom": -16}, "notes_on_the_results": {"notes": ["Another structure of this formula, one built by analogy with a form of Ac₂AgIn₃, in space group Cm, lies 19 meV per atom above the crystal.", "The relaxed crystal is itself among the listed phases, one from our own calculations.", "No lower state came from starting with parallel spins.", "It has no gap, as the valence and conduction bands overlap, by at least 0.39 eV."]}, "run_times": {"relaxation_and_ground_state": ["r²SCAN single point, 5 runs (6 atoms): from 9 s (240 k-points, light settings) to 22 s (240 k-points, spin-polarised, light settings) on 4 vCPUs (AMD EPYC), summing to 80 s.", "r²SCAN relaxation (6 atoms, 288 k-points, 6 steps): 30 s on 4 vCPUs (AMD EPYC).", "r²SCAN single point with band energies, 3 runs (6 atoms, 320 k-points): from 12 s (bands at 6 k-points) to 31 s (bands at 190 k-points) on 4 vCPUs (AMD EPYC), summing to 58 s.", "r²SCAN single point with band energies (6 atoms, 320 k-points, bands at 541 k-points): 14 s on 16 vCPUs (AMD EPYC).", "Together these used 15 vCPU-minutes."]}}